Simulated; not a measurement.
{"formula": "PtTe", "space_group": "R-3m", "property": "relaxed structure and ground state", "method": {"name": "optB88-vdW", "program": "VASP 6.6.1", "in_general": "The crystal is relaxed with density functional theory in VASP, a plane-wave PAW code, using optB88-vdW, a nonlocal van der Waals functional, with spin. DFT starts from a learned potential's guess (PET-MAD or PET-OMat) where that lies near the starting structure, and from the starting structure too where the guess goes far. A few collinear magnetic orders are tried wherever a moment survives, and the relaxation keeps the starting symmetry unless such an order lowers it. All this is at 0 K, for perfectly ordered crystals, without zero-point energy, spin–orbit coupling or a Hubbard U. VASP gives the energies, forces and stresses, and our own optimiser moves the atoms and the cell, with the stress corrected for the finite cutoff."}, "structure": {"cell": {"a": 4.011, "c": 20.546}, "sites": [["Pt", "6c", 0, 0, 0.1305], ["Te", "6c", 0, 0, 0.4024]], "relaxed_in": "optB88-vdW", "starting_structure": "a measured one from the Crystallography Open Database", "before_relaxation": {"space_group": "R-3m", "cell": {"a": 3.963, "c": 19.98}, "sites": [["Pt", "6c", 0, 0, 0.13], ["Te", "6c", 0, 0, 0.402]]}}, "values": {"volume_Å3_per_atom": 23.85, "density_g_per_cm3": 11.23, "formation_energy_eV_per_atom": -0.321, "band_gap_eV": 0.0, "magnetic_order": "none"}, "measured": ["Measured at an unlisted temperature: a = 3.963 Å and c = 19.980 Å (Zeitschrift für Kristallographie 193, 217, 1990; COD 8104022). The relaxed volume is 5.3% larger. In the measured cell, the relaxed fractional coordinates put every atom within 0.01 Å of its measured place."], "notes_on_the_results": {"notes": ["Relaxed PtTe: space group R-3m, 4 atoms in the primitive cell, 23.85 Å³ per atom, 11.23 g/cm³", "Neighbours: Pt has 3 Te at 2.64 Å and 3 Pt at 2.75 Å. Te has 3 Pt at 2.64 Å.", "The strongest bonds, judged by their lengths, form layers, and the shortest contact between those is Te–Te at 3.66 Å.", "Formation energy: −0.321 eV per atom, from fcc Pt (space group Fm-3m) and trigonal Te (space group P3_121).", "Magnetism: no moments. No lower state came from starting with parallel spins.", "Band gap (optB88-vdW): none, so it is a metal. The density of states at the Fermi level, averaged over about 0.1 eV, is 0.52 per eV per atom."]}, "run_times": {"this_calculation": ["VASP, optB88-vdW single point, 3 runs (4 atoms, light settings): from 20 s (49 k-points, spin-polarised) to 45 s (256 k-points) on 16 vCPUs, summing to 1.7 min.", "The learned potential PET-OMat, finite-difference Hessian to precondition DFT's relaxation, 2 runs (4 atoms): 13 to 15 s each on 4 vCPUs (AMD EPYC).", "VASP, optB88-vdW relaxation, 2 runs (4 atoms, 4 steps): 1.8 min (242 k-points) and 5.1 min (1,323 k-points) on 16 vCPUs.", "VASP, optB88-vdW single point with band energies (4 atoms, 500 k-points, bands at 150 k-points): 53 s on 16 vCPUs (AMD EPYC).", "Together these used 2.5 vCPU-hours."]}}